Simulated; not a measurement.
{"subject": "AlP with Se on 3.12% of the P sites (7.6×10²⁰ cm⁻³)", "series": ["Dopants on 3.12% of the P sites of AlP (7.6×10²⁰ cm⁻³)", "Se on P in AlP"], "host": {"name": "AlP", "space_group": "F-43m", "conventional_vectors_ang": {"a": [5.478, 0.0, 0.0], "b": [0.0, 5.478, 0.0], "c": [0.0, 0.0, 5.478]}, "about": "Its lattice was relaxed beforehand in our DFT code, with r²SCAN.", "conduction_edge_at": "X", "valence_edge_at": "Γ"}, "cell": {"about": "One neutral dopant in a periodic cell with the undoped lattice, so the dopants form an ordered array, all of them substitutional, with no pairs, clusters or compensating defects. It doesn't show whether so much can be dissolved, or how much of it would be active in a real sample. In particular, one neutral dopant can't form a negative DX centre by taking another's electron.", "formula": "Al32P31Se", "nearest_dopants_apart_ang": 11.0, "vectors_ang": [[10.957, 0.0, 0.0], [0.0, 10.957, 0.0], [0.0, 0.0, 10.957]]}, "structure": {"method": "r²SCAN in VASP 6.6.1 (our patched build), on a k-mesh of 3×3×3, through Γ, with our own optimiser. PBEsol first relaxed 6 starts with no symmetry in a cell of 64 atoms: the dopant on its site, with its neighbours moved out or in, with a bond broken in either of two ways, and shaken. r²SCAN then relaxed the lowest few there, each with the symmetry that it nearly had, and the best once more with no symmetry and a bond stretched. A form with less symmetry is taken only if it's lower by about 0.03 eV. In r²SCAN, a dopant whose valence differs from the replaced atom's began with a moment, and unless one is given lost it, or was lower without it. A hybrid's own relaxation, which wasn't run, might trap a carrier that this leaves free.", "site": "P site, beside 4 Al", "point_group": "-43m", "keeps_the_site's_symmetry": true, "dopant's_move_ang": 0.0, "bonds_ang": ["Al 2.523", "Al 2.523", "Al 2.523", "Al 2.523"], "the_replaced_atom's_bonds_ang": ["Al 2.372", "Al 2.372", "Al 2.372", "Al 2.372"], "atoms_near_the_dopant_ang": ["Se 0.000 0.000 0.000", "Al -1.457 -1.457 -1.456", "Al -1.457 1.456 1.457", "Al 1.456 -1.457 1.457", "Al 1.456 1.456 -1.456", "P 0.011 2.749 2.749", "P -0.011 2.749 -2.749", "P -0.011 -2.749 2.749", "P 0.011 -2.749 -2.749", "P 2.749 0.011 2.749", "P 2.749 -0.011 -2.749", "P 2.749 2.749 0.011", "P 2.749 -2.749 -0.011", "P -2.749 -0.011 2.749", "P -2.749 0.011 -2.749", "P -2.749 2.749 -0.011", "P -2.749 -2.749 0.011"]}, "lattice_strain": {"method": "r²SCAN in VASP 6.6.1 (our patched build): the doped cell's stress, less the undoped cell's and corrected for the plane waves' cutoff and the forces left on its atoms, over the host's stiffness. This is the strain that would free the cell, to first order, averaged over the dopant's orientations. It includes the free carriers' own effect. The bands below are at the undoped lattice, and the gap's further change is the undoped host's under this strain, in r²SCAN.", "known_error": "Against measured lattices, for 17 dopants in Si, Ge, diamond, GaAs, GaSb and two oxides, the median error in the strain over the dopants' density was 0.25 Å³, or 9%, with every sign right, which passed our check. In those oxides, Nb's in SrTiO₃ was 1% too large, and Sn's in In₂O₃ 37% too small. It has no layered host.", "mean_linear_strain_percent": 0.047, "linear_strain_over_the_dopants'_density_ang3": 0.62, "gap's_further_change_eV": 0.003}, "bands": {"method": "Each method is a self-consistent run in VASP 6.6.1 (our patched build) on the structure above, with a Gaussian smearing of 0.08 eV and no spin–orbit coupling. Our own script unfolds its orbitals by projecting them on the host's Bloch states. A doped cell's band edge is where most of the weight of the host's edge state has gone, so the dopant's own states may lie in the gap beyond it. Where the dopant splits degenerate states, an edge or valley is the mean of those that fold onto one k-point of the cell. Changes are from the same cell with no dopant, and an edge's own shift is against the mean potential at the cores of the host's atoms beyond the dopant's neighbours. A share on an atom is that of the weight within all the atoms' spheres. Carriers count as free where over half of their orbital (or 35%, if that gives a whole number of them) lies on the host's few states nearest the edge, or nearly all on its nearest dozen, and the edge itself holds some. Two filled orbitals that share one such state evenly count as one. The plane waves reach 330 eV, with the PAW files Al_GW, P_GW and Se_GW. The undoped host's Fermi surface for that many carriers comes from fine k-meshes of its primitive cell, in the same method, at 0 K, and gives the rigid bands' values. The unfolded band's shift and slope at 2 pairs of k-points then give the values with the dopant, and those with the same carriers in a uniform background in its place. Those points lie away from the array's Bragg planes, on HSE06's surface for the nearest of 0.5, 1, 2 or 3 carriers in the cell. An ordered array also slows an orbital just by mixing in the host's states that it folds nearby, as a random alloy wouldn't. So the slope is divided by that which the same mixture of up to 14 of the nearest would have in the rigid bands. The Fermi level and the edges keep the array's repulsion between those states, except among nearly level ones, whose mean is taken. The optical mass is ne²/ε₀ωp², with ωp unscreened, so a measured plasma edge lies lower by about √ε∞. It has no enhancement by phonons. None of these functionals has the carriers' dynamical screening, which narrows a real doped crystal's gap, and only the hybrid has part of their exchange. The array folds host states near the conduction edge onto each other, and the dopant's self-consistent potential mixes them. The scattering potential is the root-mean-square matrix element between those that first become nearly level, about 0.00 eV from the edge and 1.15 Å⁻¹ apart, times the cell's volume. Where a second band is nearly level at the same wavevector, the mean includes the element with it too, which may be zero by symmetry. In the Born approximation the rate of scattering between them goes as its square. It isn't a mobility, and says nothing of scattering between other states. It's left out where the dopant mixes them strongly with further levels.", "known_error": "The masses missed our check against measured plasma energies: for 10 pairs of host and dopant, HSE06's median error was 32%, and the meta-GGAs' 19 to 34%. In HSE06, Mo in In₂O₃ got no mass, and counts as a miss. P in Ge was within 1%, Sn in In₂O₃ about 10% too light, C in GaAs 45% too heavy, and Nb in SrTiO₃ 65% too light. Two labs' masses for Al in ZnO themselves differ by a factor of 1.8. The rise of the absorption edge, or of the Fermi level over the valence edge, missed our check: for 10 donors in oxides and GaN, HSE06's was always above the measured one, by a median of 0.24 eV, or 82%, and the meta-GGAs' by 0.23 to 0.29 eV. It had the right order in 39 of the 41 pairs of one lab's samples that differ by over 0.05 eV. The gap's narrowing by carriers missed our check: for Si in β-Ga₂O₃ and Zn in GaAs, HSE06 gave only about 12% of that inferred from measurements, and the meta-GGAs about 5%. In our tests on F in ZnO and Al in Si, a cutoff of 620 eV with finer grids moved the meta-GGAs' change of gap, Fermi level and mass by at most 1%. For Al in 54 atoms of Si, a finer k-mesh moved HSE06's by 3%, 1% and under 1%. The array's shape matters. For 147 dopants in two shapes of cell, scaled to one concentration, r²SCAN's change of gap differed by a median of 0.012 eV (28% of it), and for one in ten by over 0.04 eV, or more than its own size. Between two shapes of cell, for 120 donors and acceptors in r²SCAN, the dopant's effect on the Fermi level differed by a median of 0.006 eV (2% of its depth), and for one in ten by over 0.04 eV (9%). Its effect on the mass differed by under 4% of the mass for nine in ten.", "HSE06, a screened hybrid": {"k_mesh": "2×2×2, shifted off Γ", "spin": "It was run without spin.", "outcome": "Each dopant gives 1 free electron to the host's conduction band, or 7.6×10²⁰ cm⁻³.", "undoped_gap_eV": 2.285, "gap_change_eV": -0.011, "conduction_edge": {"shift_eV": -0.068, "weight_kept_percent": 99, "on_the_dopant_percent": 2.0, "split_between": [{"shift_eV": -0.202, "weight_percent": 33}, {"shift_eV": -0.003, "weight_percent": 67}]}, "valence_edge": {"shift_eV": -0.057, "weight_kept_percent": 99, "on_the_dopant_percent": 1.4}, "free_electrons": {"with_the_dopant": {"fermi_level_above_the_conduction_edge_eV": 0.343, "fermi_level_above_the_valence_edge_eV": 2.617, "optical_mass_in_electron_masses": 0.397, "unscreened_plasma_energy_eV": 1.63}, "undoped_in_a_uniform_background": {"gap_change_eV": -0.039, "fermi_level_above_the_conduction_edge_eV": 0.369, "optical_mass_in_electron_masses": 0.402, "unscreened_plasma_energy_eV": 1.62}, "undoped_with_rigid_bands": {"fermi_level_above_the_conduction_edge_eV": 0.363, "optical_mass_in_electron_masses": 0.407, "unscreened_plasma_energy_eV": 1.6, "states_at_the_fermi_level_per_eV_cm3": 3.6e+21}}, "band_at_the_fermi_surface": {"slope_over_the_undoped_band's": 1.03, "at_each_pair_of_k_points": [1.03, 1.02], "with_only_the_seven_nearest_put_down_to_the_array": 1.02, "with_the_array's_own_slowing": 1.01, "weight_kept_percent": 90, "on_the_dopant_percent": 3.0, "mostly_in_its_shell": "s", "on_the_replaced_atom_when_undoped_percent": 1.4}, "scattering_potential_for_electrons_eV_ang3": 87.0}, "r²SCAN, a meta-GGA": {"k_mesh": "6×6×6, shifted off Γ", "spin": "It was run without spin.", "outcome": "Each dopant gives 1 free electron to the host's conduction band, or 7.6×10²⁰ cm⁻³.", "undoped_gap_eV": 1.933, "gap_change_eV": 0.013, "conduction_edge": {"shift_eV": -0.045, "weight_kept_percent": 99, "on_the_dopant_percent": 2.0, "split_between": [{"shift_eV": -0.151, "weight_percent": 33}, {"shift_eV": 0.007, "weight_percent": 67}]}, "valence_edge": {"shift_eV": -0.058, "weight_kept_percent": 99, "on_the_dopant_percent": 1.3}, "free_electrons": {"with_the_dopant": {"fermi_level_above_the_conduction_edge_eV": 0.333, "fermi_level_above_the_valence_edge_eV": 2.279, "optical_mass_in_electron_masses": 0.417, "unscreened_plasma_energy_eV": 1.58}, "undoped_in_a_uniform_background": {"gap_change_eV": -0.011, "fermi_level_above_the_conduction_edge_eV": 0.353, "optical_mass_in_electron_masses": 0.42, "unscreened_plasma_energy_eV": 1.58}, "undoped_with_rigid_bands": {"fermi_level_above_the_conduction_edge_eV": 0.352, "optical_mass_in_electron_masses": 0.421, "unscreened_plasma_energy_eV": 1.58, "states_at_the_fermi_level_per_eV_cm3": 3.8e+21}, "rigid_bands'_change_with_spin_orbit_coupling": {"fermi_level's_depth_eV": 0.0, "optical_mass_percent": 0}}, "band_at_the_fermi_surface": {"slope_over_the_undoped_band's": 1.01, "at_each_pair_of_k_points": [1.01, 1.01], "with_only_the_seven_nearest_put_down_to_the_array": 1.01, "with_the_array's_own_slowing": 0.99, "weight_kept_percent": 92, "on_the_dopant_percent": 2.8, "mostly_in_its_shell": "s", "on_the_replaced_atom_when_undoped_percent": 1.5}, "scattering_potential_for_electrons_eV_ang3": 69.0}, "TASK, a meta-GGA made for band gaps": {"k_mesh": "6×6×6, shifted off Γ", "spin": "It was run without spin.", "outcome": "Each dopant gives 1 free electron to the host's conduction band, or 7.6×10²⁰ cm⁻³.", "undoped_gap_eV": 2.491, "gap_change_eV": -0.017, "conduction_edge": {"shift_eV": -0.078, "weight_kept_percent": 99, "on_the_dopant_percent": 1.9, "split_between": [{"shift_eV": -0.208, "weight_percent": 33}, {"shift_eV": -0.014, "weight_percent": 67}]}, "valence_edge": {"shift_eV": -0.061, "weight_kept_percent": 99, "on_the_dopant_percent": 1.2}, "free_electrons": {"with_the_dopant": {"fermi_level_above_the_conduction_edge_eV": 0.347, "fermi_level_above_the_valence_edge_eV": 2.822, "optical_mass_in_electron_masses": 0.395, "unscreened_plasma_energy_eV": 1.63}, "undoped_in_a_uniform_background": {"gap_change_eV": -0.049, "fermi_level_above_the_conduction_edge_eV": 0.376, "optical_mass_in_electron_masses": 0.399, "unscreened_plasma_energy_eV": 1.62}, "undoped_with_rigid_bands": {"fermi_level_above_the_conduction_edge_eV": 0.37, "optical_mass_in_electron_masses": 0.404, "unscreened_plasma_energy_eV": 1.61, "states_at_the_fermi_level_per_eV_cm3": 3.5e+21}}, "band_at_the_fermi_surface": {"slope_over_the_undoped_band's": 1.02, "at_each_pair_of_k_points": [1.02, 1.02], "with_only_the_seven_nearest_put_down_to_the_array": 1.02, "with_the_array's_own_slowing": 1.0, "weight_kept_percent": 89, "on_the_dopant_percent": 2.8, "mostly_in_its_shell": "s", "on_the_replaced_atom_when_undoped_percent": 1.6}, "scattering_potential_for_electrons_eV_ang3": 85.0}, "LAK, a meta-GGA made for gaps and bonding": {"k_mesh": "6×6×6, shifted off Γ", "spin": "It was run without spin.", "outcome": "Each dopant gives 1 free electron to the host's conduction band, or 7.6×10²⁰ cm⁻³.", "undoped_gap_eV": 2.399, "gap_change_eV": 0.014, "conduction_edge": {"shift_eV": -0.045, "weight_kept_percent": 99, "on_the_dopant_percent": 2.0, "split_between": [{"shift_eV": -0.151, "weight_percent": 33}, {"shift_eV": 0.007, "weight_percent": 67}]}, "valence_edge": {"shift_eV": -0.059, "weight_kept_percent": 99, "on_the_dopant_percent": 1.2}, "free_electrons": {"with_the_dopant": {"fermi_level_above_the_conduction_edge_eV": 0.305, "fermi_level_above_the_valence_edge_eV": 2.718, "optical_mass_in_electron_masses": 0.445, "unscreened_plasma_energy_eV": 1.53}, "undoped_in_a_uniform_background": {"gap_change_eV": -0.004, "fermi_level_above_the_conduction_edge_eV": 0.324, "optical_mass_in_electron_masses": 0.449, "unscreened_plasma_energy_eV": 1.53}, "undoped_with_rigid_bands": {"fermi_level_above_the_conduction_edge_eV": 0.324, "optical_mass_in_electron_masses": 0.449, "unscreened_plasma_energy_eV": 1.53, "states_at_the_fermi_level_per_eV_cm3": 4.1e+21}}, "band_at_the_fermi_surface": {"slope_over_the_undoped_band's": 1.01, "at_each_pair_of_k_points": [1.01, 1.01], "with_only_the_seven_nearest_put_down_to_the_array": 1.01, "with_the_array's_own_slowing": 0.99, "weight_kept_percent": 91, "on_the_dopant_percent": 2.9, "mostly_in_its_shell": "s", "on_the_replaced_atom_when_undoped_percent": 1.4}, "scattering_potential_for_electrons_eV_ang3": 69.0}, "agreement": "The methods agree on the number of free carriers. At the undoped lattice the gap narrows in HSE06 and TASK, and widens in r²SCAN and LAK. Against the rigid bands', the optical mass changes by no more than 8% in HSE06, r²SCAN, TASK and LAK."}, "run_times": ["PBEsol relaxation of a doped cell in VASP, 6 runs (64 atoms): 111 to 521 s each on 8 vCPUs (AMD EPYC, Intel Xeon).", "r²SCAN relaxation of a doped cell in VASP (64 atoms): 382 s on 16 vCPUs (Intel Xeon).", "r²SCAN relaxation of a doped cell in VASP (64 atoms): 784 s on 32 vCPUs (AMD EPYC).", "r²SCAN bands of the doped cell in VASP (64 atoms): 525 s on 16 vCPUs (Intel Xeon).", "r²SCAN stress of the doped cell in VASP (64 atoms): 290 s on 16 vCPUs (AMD EPYC).", "r²SCAN stress of the undoped cell in VASP (64 atoms): 581 s on 16 vCPUs (Intel Xeon).", "r²SCAN bands of the undoped cell in VASP (64 atoms): 562 s on 16 vCPUs (AMD EPYC).", "r²SCAN bands of the undoped cell with carriers in a uniform background in VASP (64 atoms): 430 s on 16 vCPUs (AMD EPYC).", "TASK bands of the doped cell in VASP (64 atoms): 550 s on 16 vCPUs (Intel Xeon).", "TASK bands of the undoped cell in VASP (64 atoms): 509 s on 16 vCPUs (AMD EPYC).", "TASK bands of the undoped cell with carriers in a uniform background in VASP (64 atoms): 558 s on 16 vCPUs (Intel Xeon).", "LAK bands of the doped cell in VASP (64 atoms): 528 s on 16 vCPUs (Intel Xeon).", "LAK bands of the undoped cell in VASP (64 atoms): 370 s on 16 vCPUs (Intel Xeon).", "LAK bands of the undoped cell with carriers in a uniform background in VASP (64 atoms): 535 s on 16 vCPUs (AMD EPYC).", "HSE06 bands of the doped cell in VASP (64 atoms): 502 s on 32 vCPUs (AMD EPYC).", "HSE06 bands of the undoped cell in VASP (64 atoms): 871 s on 32 vCPUs (AMD EPYC).", "HSE06 bands of the undoped cell with carriers in a uniform background in VASP (64 atoms): 899 s on 32 vCPUs (AMD EPYC)."]}